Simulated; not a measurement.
{"formula": "C14H8N2", "space_group": "P2_1/c", "property": "spin–orbit splittings at the band edges", "method": {"name": "r²SCAN with spin–orbit coupling", "program": "dft", "known_error": "In our tests on 11 semiconductors with no atom heavier than tellurium, r²SCAN's split-off energies were typically 5% under the measured ones (in Carrier and Wei, arXiv:cond-mat/0403409), while its gaps are usually too narrow, and its spin splittings have had only one test against measurement (Sakano et al., arXiv:1205.3005)."}, "notes": ["The bands, and so the gap, were made self-consistent with spin–orbit coupling, with no atom moved.", "The crystal has an inversion, which with time reversal keeps every level twofold, so no band's spins are split.", "Coordinates of k are in the reciprocal axes of the conventional cell.", "The remaining notes are on the crystal's structure and ground state.", "In a crystal of molecules, the gap in r²SCAN+rVV10 was typically 35 to 45% narrower than by G₀W₀ in our tests."], "values": {"r²SCAN_gap_without_the_coupling_eV": 2.31, "r²SCAN_gap_with_the_coupling_eV": 2.31, "valence_top_at": "Γ", "conduction_bottom_at": "zone-boundary point k = (0.5, 0, 0)", "valence_spin_splitting_meV": 0, "valence_spin_splitting_coefficient_α_eV_Å": 0, "conduction_spin_splitting_meV": 0, "conduction_spin_splitting_coefficient_α_eV_Å": 0}, "structure": {"cell": {"a": 3.688, "b": 7.965, "c": 15.222, "beta": 93.38}, "sites": [["C", "4e", 0.0411, 0.0421, 0.0401], ["C", "4e", 0.047, 0.7139, 0.4514], ["C", "4e", 0.0417, 0.2108, 0.6302], ["C", "4e", 0.212, 0.5447, 0.6121], ["C", "4e", 0.2188, 0.7008, 0.0252], ["C", "4e", 0.289, 0.047, 0.1894], ["C", "4e", 0.2987, 0.7183, 0.6027], ["H", "4e", 0.0235, 0.5791, 0.8597], ["H", "4e", 0.2841, 0.5689, 0.0183], ["H", "4e", 0.4276, 0.5154, 0.7454], ["H", "4e", 0.4335, 0.7187, 0.1588], ["N", "4e", 0.2054, 0.2088, 0.1984]], "relaxed_in": "r²SCAN+rVV10", "starting_structure": "a measured one from the Crystallography Open Database"}, "ground_state": {"method": "r²SCAN+rVV10", "program": "dft", "energy_above_hull_meV_per_atom": 190, "magnetic_order": "none"}, "notes_on_the_results": {"notes": ["Without the coupling, neither edge is a threefold level that lies clear of the other bands, so no split-off energy is given.", "The remaining notes are on the crystal's structure and ground state.", "Its volume ends 5% smaller than in the measured structure from which it began. The calculation leaves out thermal and zero-point expansion."]}, "run_times": {"this_property": ["r²SCAN single point (48 atoms, 20 k-points): 11 s on 4 vCPUs (AMD EPYC).", "r²SCAN single point (48 atoms, 96 k-points): 11 s on 16 vCPUs (AMD EPYC).", "r²SCAN single point with band energies, 2 runs (48 atoms, 20 k-points): 5 s (bands at 22 k-points) and 13 s (bands at 81 k-points) on 16 vCPUs (AMD EPYC).", "r²SCAN+SOC single point with band energies (48 atoms, 20 k-points, with a search for the band edges over many further k-points): 14 s on 16 vCPUs (AMD EPYC).", "Together these used 12 vCPU-minutes."]}}